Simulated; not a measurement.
{"formula": "NiSCl", "space_group": "Pmmn", "property": "one free layer's structure and bands, and the energy to peel it off the crystal", "method": {"name": "r²SCAN+rVV10", "program": "dft", "known_error": "Layers with moments or a Hubbard U are all but untested against measurement, and in our tests of r²SCAN+rVV10 on others its exfoliation energies lay within the wide scatter of measurements for three crystals and 35% under the one measurement for a fourth, and of gapless layers only graphene has been compared, whose work function it put 0.3 eV too low."}, "notes": ["The layer's values leave out spin–orbit coupling.", "The free layer keeps the order of spins that it has within the crystal, and no other was tried.", "Without a Hubbard U, r²SCAN can turn an insulating oxide or halide with moments into a metal, so the real layer may have a gap.", "The shortest contact between the crystal's layers is Cl–Cl.", "The layer was relaxed with about 14 Å of vacuum between its images, keeping its symmetry, and wasn't tested for distortions or unstable vibrations. Its cell is converged to about 0.3% by its stress, with any steps made between relaxations in fixed cells.", "The space group and the ground state are the bulk crystal's, as are the sizes of the errors in the later notes, though their warnings about the method hold for the layer too.", "The remaining notes are on the crystal's structure and ground state.", "Without a U, r²SCAN+rVV10 can turn an insulating oxide or halide with moments into a metal.", "r²SCAN+rVV10 can give a metal moments that are too large, or that the real one lacks, and can choose the wrong order."], "values": {"exfoliation_energy_meV_per_Å2": 18.5, "exfoliation_energy_meV_per_atom": 48, "layer_band_gap_eV": 0.0, "layer_states_at_fermi_level_per_eV_per_atom": 0.39, "layer_work_function_eV": 6.06, "layer_magnetic_order": "antiferromagnetic", "layer_thickness_between_outermost_nuclei_Å": 4.92, "layer_strain_when_freed_percent": {"least": -0.4, "greatest": -0.3}, "layer_spacing_in_the_crystal_Å": 6.89, "shortest_contact_between_layers_Å": 3.53}, "structure": {"free_layer": {"layer_group_in_its_standard_setting": "pmmn", "cell": {"a": 5.787, "b": 5.787, "gamma": 112.41}, "columns": ["element", "x", "y", "height_Å", "moment_within_its_sphere_μB"], "atoms": [["Ni", 0.0, 0.25, -0.879, 0.51], ["Ni", 0.5, 0.75, -0.879, -0.51], ["Ni", 0.0, 0.75, 0.879, 0.51], ["Ni", 0.5, 0.25, 0.879, -0.51], ["S", 0.25, 0.0, -0.636, 0.0], ["S", 0.75, 0.5, -0.636, 0.0], ["S", 0.25, 0.5, 0.636, 0.0], ["S", 0.75, 0.0, 0.636, 0.0], ["Cl", 0.25, 0.5, -2.461, 0.0], ["Cl", 0.75, 0.0, -2.461, 0.0], ["Cl", 0.25, 0.0, 2.461, 0.0], ["Cl", 0.75, 0.5, 2.461, 0.0]], "relaxed_in": "r²SCAN+rVV10"}, "bulk_crystal": {"origin_choice": 2, "cell": {"a": 3.229, "b": 4.827, "c": 6.89}, "sites": [["Ni", "2a", 0.25, 0.25, 0.1259], ["S", "2b", 0.25, 0.75, 0.0936], ["Cl", "2b", 0.25, 0.75, 0.646]], "relaxed_in": "r²SCAN+rVV10", "starting_structure": "a calculated one, made by putting other elements into a structure from the Materials Project or the Crystallography Open Database and relaxing it with the learned potential PET-OMat"}}, "ground_state": {"method": "r²SCAN+rVV10", "program": "dft", "energy_above_hull_meV_per_atom": 154, "magnetic_order": "antiferromagnetic"}, "notes_on_the_results": {"notes": ["The cell given is the layer's magnetic one, with 2 times the area of its chemical cell."]}, "run_times": {"this_property": ["r²SCAN+rVV10 single point, 5 runs (12 atoms, spin-polarised): from 27 s (100 k-points, cell with vacuum) to 2.2 min (10×10×10 k-mesh) on 16 vCPUs (Intel Xeon), summing to 5.9 min.", "r²SCAN+rVV10 relaxation in a fixed cell, 5 runs (12 atoms, 100 k-points, spin-polarised, cell with vacuum): from 26 s (3 steps) to 75 s (4 steps) on 16 vCPUs, summing to 4.1 min.", "r²SCAN+rVV10 single point with band energies (12 atoms, 100 k-points, bands at 156 k-points, spin-polarised, cell with vacuum): 39 s on 16 vCPUs (AMD EPYC).", "Together these used 2.8 vCPU-hours."]}}